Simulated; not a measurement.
{"formula": "Rh", "space_group": "Fm-3m", "property": "dilute substitutional solute", "of": {"solute": "Y"}, "method": {"name": "r²SCAN supercell, relaxed in a fixed cell and corrected for its strain", "program": "dft", "known_error": "In pure non-magnetic metals, plain r²SCAN missed 22 measured heats of solution by 0.13 eV on average and up to 0.5, 32 changes of volume by 0.6 Å³ and up to 3.8, with transition metals' the worst, and 18 bindings with a vacancy by 0.07 eV and up to 0.2, and all three heats at saturation were 0.3 to 0.7 eV too high."}, "notes": ["One atom of Y took the place of one of Rh in a supercell of 48 atoms that repeats every 9.3 Å, and the atoms were relaxed in the fixed cell.", "No site between the atoms was calculated. Each relaxation kept its starting symmetry, so a lower form with less would have been missed. Zero-point motion and the entropy of vibrations are left out."], "caution": "Some of these results are doubtful; see the notes after them.", "structure": {"cell": {"a": 3.8}, "sites": [["Rh", "4a", 0, 0, 0]], "relaxed_in": "r²SCAN", "starting_structure": "a measured one from the Crystallography Open Database"}, "values": {"replaces": "Rh", "heat_of_solution_from_its_element_eV": -1.02, "heat_of_solution_at_saturation_eV": 1.37, "change_of_volume_Å3_per_solute_atom": 9.3, "strongest_binding_with_a_neighbouring_vacancy_eV": 0.35}, "ground_state": {"method": "r²SCAN", "program": "dft", "energy_above_hull_meV_per_atom": 0, "magnetic_order": "none"}, "notes_on_the_results": {"notes": ["Its heat of solution is −1.02 eV, counted from hcp Y (space group P6_3/mmc, ferromagnetic in r²SCAN, unlike the real metal; the moments lower it by about 40 meV per atom), so dissolving it gives off heat. At saturation the heat is 1.37 eV, with a chemical potential, counted from the element at 0 K, of −2.39 eV for Y, in equilibrium with solid YRh₃ from the Materials Project. The higher that is, the less dissolves.", "Relaxing moves the nearest atoms: 12 Rh by 0.06 Å outwards on average. By the cell's stress and the host's bulk modulus, each atom of Y would swell the crystal by 9.3 Å³, or 68% of a mean atom's volume. For the fixed cell's strain, 0.08 eV has been taken off its energy there. For so large a misfit, larger cells changed the heats by up to 0.2 eV in our tests. No moment was put on the solute.", "Its binding energy with a vacancy of Rh at 2.69 Å is 0.35 eV, so they attract. There the Y moves 0.34 Å towards the empty site. That is counted from the solute and the vacancy in cells of their own, with every cell corrected for its strain."]}, "run_times": {"this_property": ["Choice of a supercell: 4 s on 16 vCPUs (AMD EPYC).", "r²SCAN single point, 3 runs (1 atom, 12,096 k-points): 37 to 44 s each on 4 vCPUs (AMD EPYC), summing to 2.0 min.", "r²SCAN single point, 6 runs: from 57 s (47 atoms, 3×3×3 k-mesh, spin-polarised) to 4.9 min (47 atoms, 252 k-points) on 16 vCPUs (AMD EPYC), summing to 14 min.", "r²SCAN relaxation in a fixed cell, 6 runs (3×3×3 k-mesh): from 27 s (48 atoms, 4 steps) to 84 s (47 atoms, 6 steps) on 16 vCPUs (AMD EPYC), summing to 4.5 min.", "Together these used 5.2 vCPU-hours.", "Its runs, timed or not, include those on the perfect crystal, but not any shared ones behind its elements' energies and its competing phases."]}}